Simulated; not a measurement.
{"material": "NiSi2", "space_group": "Fm-3m (225)", "method": "Plane-wave PAW DFT in our DFT code, on a perfect, fully ordered crystal, which may really be disordered, or stable only at another pressure or temperature. The main method, r²SCAN, relaxed it at 0 K within its space group, and searched its primitive cell for a lower electronic or magnetic state. Its Fermi surface is in r²SCAN, PBEsol, LAK (the meta-GGA of Lebeda, Aschebrock and Kümmel) and HSE06, all from that structure and any moments, with no further search. Spin–orbit coupling is left out unless it's named. The interpolated bands were cut into sheets at a row of energies, for a thermal mean at 295 K, and Chambers's formula was summed over the electrons' semiclassical orbits on them, without magnetic breakdown. Except in any section on phonons, the scattering isn't calculated. Every state is assumed to have either the same mean free path λ or the same relaxation time, whose size then cancels from the weak-field Hall coefficient.", "definitions": "The Hall tensor R is that of E = (R B) × J, and is negative for electrons. Its mean is a third of its trace. The Hall density is 1/|eR|, from that mean, and counts the carriers only for a single round pocket. ρλ is the resistivity times an equal path, and its mean is that of the mean conductivity. The Hall mobility is the size of the mean R over the mean resistivity, so in an anisotropic metal it mixes directions. It's left out where the anisotropy is extreme, or puts it above the mobility for every choice of axes. The ballistic conductance is per area of the named plane. x lies along a, y in the plane of a and b, and z at right angles to both.", "tests": "Our tests, as shares of a Hall tensor's largest component (or of 0.5e-10 m³/C, if that is more), for assumed scattering: in the main method, finer meshes and sheets moved about 4,000 metals' tensors at 0 K by a median 0.3%, about one in 100 by over 10%, and the worst by 56%. Our own sum over the triangles stands in for the orbits where the usual sheets failed, where ρλ differs over tenfold between directions, or where the tensors at 0 and 295 K lie very far apart. In PBEsol, VASP with BoltzTraP2 repeated 131 cells of up to 8 atoms within a median 2.5% for equal paths and 5% for equal times, though a tenth were over about 20% off, and the worst 73%. The finer settings moved the mean transverse magnetoresistance at 100 T nm by a median 0.3% of itself and up to 20%, where it's over 0.001%. HSE06's k-mesh is twice as coarse as the others', and neither it nor the phonons' meshes were tested.", "lab_check": "Our Hall coefficients missed their lab check, which was fixed beforehand for equal paths. In 15 nonmagnetic compounds at room temperature, two of them silicides and none an aluminide, the main method's differed from the measured ones by a median 59%, with one sign wrong, and 5 of 14 elements' signs were wrong too. For equal times the compounds' differed by 57%, with no sign wrong. With the phonons' own scattering they differed by 39%, with no sign wrong, in the 14 that gave a value. Most of the measurements are of films or were read off figures, and three doubtful ones were left out. Other studies of three of our worst misses, which we looked for only afterwards, differ from those used by up to tenfold and lie nearer to ours, so these figures may overstate our errors up to twofold.", "series": ["The Ni–Si system: Hall coefficients"], "doubts": ["Some of these results are doubtful; see the notes after them."], "with_the_phonons'_scattering": {"method": "The linearised Boltzmann equation was solved at 295 K, at each functional's own 0 K lattice and without spin–orbit coupling, with harmonic phonons and their couplings from density-functional perturbation theory. It leaves out thermal expansion, anharmonicity, defects and all other scattering. The mean free path is ρλ over the resistivity, averaged over three axes.", "by_method": {"r²SCAN": {"Hall_coefficient_1e-10_m3_C": 3.21, "resistivity_uohm_cm": 11.5, "mean_free_path_nm": 12.0, "Hall_mobility_cm2_V_s": 28.0, "cell_lengths_A": [5.386, 5.386, 5.386]}, "PBEsol": {"Hall_coefficient_1e-10_m3_C": 2.62, "resistivity_uohm_cm": 10.9, "mean_free_path_nm": 11.8, "Hall_mobility_cm2_V_s": 24.0, "cell_lengths_A": [5.39, 5.39, 5.39]}, "RPBE": {"Hall_coefficient_1e-10_m3_C": 2.05, "resistivity_uohm_cm": 11.5, "mean_free_path_nm": 10.9, "Hall_mobility_cm2_V_s": 18.0, "cell_lengths_A": [5.479, 5.479, 5.479]}}, "the_resistivity's_lab_check": "This method missed its lab check. At room temperature the main method differed from the measured phonon-limited resistivities of 10 compounds by a factor of 1.6 on average (7 too low). Studies of one compound can differ by 70%. It differed from 16 less certain values, most of which include defects' resistance, by a factor of 1.9 on average (15 too low)."}, "Hall_coefficient_at_295_K_for_assumed_scattering_1e-10_m3_C": {"r²SCAN": {"equal_mean_free_paths": -0.689, "equal_relaxation_times": 3.51}, "PBEsol": {"equal_mean_free_paths": -0.661, "equal_relaxation_times": 2.96}, "LAK": {"equal_mean_free_paths": -0.719, "equal_relaxation_times": 4.16}, "HSE06": {"equal_mean_free_paths": -0.863, "equal_relaxation_times": 3.16}}, "its_mean_for_equal_paths": {"sign": "All 4 methods with a value have it negative, though they share that assumption.", "range_across_methods_1e-10_m3_C": 0.202, "as_percent_of_their_mean_size": 28.0, "equal_times_give_the_opposite_sign_in": ["r²SCAN", "PBEsol", "LAK", "HSE06"]}, "by_band_in_r²SCAN_for_equal_paths": {"about": "The bands near the Fermi level, upwards in energy, but for those with next to no part. Two that a screw axis sticks together on a face of the zone count as one.", "bands": [{"percent_of_the_conductivity": 1.4, "part_of_the_mean_Hall_coefficient_1e-10_m3_C": 0.263}, {"percent_of_the_conductivity": 11.3, "part_of_the_mean_Hall_coefficient_1e-10_m3_C": 1.01}, {"percent_of_the_conductivity": 34.4, "part_of_the_mean_Hall_coefficient_1e-10_m3_C": 1.41}, {"percent_of_the_conductivity": 52.9, "part_of_the_mean_Hall_coefficient_1e-10_m3_C": -3.38}]}, "magnetoresistance": {"about": "The rise of the resistivity in a field, in % and to no finer than 0.001, for equal paths. It depends only on the field times the path. A mean is over fields and currents along x, y and z. These values have no lab check.", "transverse_mean": {"r²SCAN": {"100 T nm": 1.0, "1000 T nm": 35.0}, "PBEsol": {"100 T nm": 1.0, "1000 T nm": 33.0}, "LAK": {"100 T nm": 1.1, "1000 T nm": 35.0}, "HSE06": {"100 T nm": 1.0, "1000 T nm": 34.0}}, "longitudinal_mean": {"r²SCAN": {"100 T nm": 0.65, "1000 T nm": 12.0}, "PBEsol": {"100 T nm": 0.74, "1000 T nm": 14.0}, "LAK": {"100 T nm": 0.62, "1000 T nm": 11.0}, "HSE06": {"100 T nm": 0.65, "1000 T nm": 12.0}}}, "Fermi_surface": {"r²SCAN": {"rho_lambda_1e-16_ohm_m2": 13.8, "mean_speed_1e5_m_s": 8.1, "ballistic_conductance_1e15_S_m2": {"(001)": 0.509, "(110)": 0.539, "(111)": 0.572}}, "PBEsol": {"rho_lambda_1e-16_ohm_m2": 12.9, "mean_speed_1e5_m_s": 8.03, "ballistic_conductance_1e15_S_m2": {"(001)": 0.543, "(110)": 0.575, "(111)": 0.613}}, "LAK": {"rho_lambda_1e-16_ohm_m2": 14.3, "mean_speed_1e5_m_s": 7.93, "ballistic_conductance_1e15_S_m2": {"(001)": 0.492, "(110)": 0.521, "(111)": 0.55}}, "HSE06": {"rho_lambda_1e-16_ohm_m2": 13.9, "mean_speed_1e5_m_s": 9.28, "ballistic_conductance_1e15_S_m2": {"(001)": 0.5, "(110)": 0.535, "(111)": 0.569}}}, "at_0_K": {"Hall_coefficient_1e-10_m3_C": {"r²SCAN": {"equal_mean_free_paths": -0.682, "equal_relaxation_times": 3.5}}, "largest_change_of_a_component_with_finer_meshes_and_sheets_in_r²SCAN": {"equal_mean_free_paths": {"1e-10_m3_C": 0.004, "percent_of_the_largest_component": 0.6}, "equal_relaxation_times": {"1e-10_m3_C": 0.0, "percent_of_the_largest_component": 0.0}}}, "copper_calculated_likewise": {"Hall_coefficient_at_295_K_1e-10_m3_C": {"with_the_phonons'_scattering": {"r²SCAN": -0.399, "PBEsol": -0.389, "RPBE": -0.477}, "equal_mean_free_paths": {"r²SCAN": -0.357, "PBEsol": -0.358, "LAK": -0.35, "HSE06": -0.375}, "equal_relaxation_times": {"r²SCAN": -0.452, "PBEsol": -0.453, "LAK": -0.444, "HSE06": -0.472}}, "transverse_magnetoresistance_at_100_T_nm_percent": {"r²SCAN": 0.027, "PBEsol": 0.027, "LAK": 0.027, "HSE06": 0.028}}, "structure_in_r²SCAN": {"conventional_cell": {"lengths_A": [5.3861, 5.3861, 5.3861], "angles_deg": [90.0, 90.0, 90.0]}, "primitive_vectors_A": [[0.0, 2.693, 2.693], [2.693, 0.0, 2.693], [2.693, 2.693, 0.0]], "fractional_sites": [["Ni", 0.0, 0.0, 0.0], ["Si", 0.25, 0.25, 0.25], ["Si", 0.75, 0.75, 0.75]]}, "notes_on_the_results": {"doubts": ["The mean Hall coefficient's sign depends on the scattering: r²SCAN's for equal paths is the opposite of that for equal times and the phonons' own scattering in r²SCAN, PBEsol and RPBE, and so may be wrong.", "In r²SCAN its bands' parts of the mean Hall coefficient for equal paths nearly cancel, so unequal scattering could change even its sign."]}, "run_times": ["r²SCAN relaxation of the crystal, with a search for lower electronic states, in our DFT code (3 atoms): 20 s on 16 vCPUs (AMD EPYC).", "r²SCAN Fermi sheets at 295 K, with their orbits in a magnetic field, in our DFT code (3 atoms): 425 s on 16 vCPUs (Intel Xeon).", "r²SCAN Fermi sheets at 0 K, with their orbits in a magnetic field, in our DFT code, 2 runs (3 atoms): 14 to 27 s each on 16 vCPUs (AMD EPYC).", "PBEsol Fermi sheets at 295 K, with their orbits in a magnetic field, in our DFT code (3 atoms): 106 s on 16 vCPUs (Intel Xeon).", "LAK Fermi sheets at 295 K, with their orbits in a magnetic field, in our DFT code (3 atoms): 116 s on 16 vCPUs (AMD EPYC).", "HSE06 Fermi sheets at 295 K, with their orbits in a magnetic field, in our DFT code (3 atoms): 94 s on 16 vCPUs (AMD EPYC).", "r²SCAN phonons and their Hall coefficient, in our DFT code (3 atoms): 1,372 s on 32 vCPUs (Intel Xeon).", "PBEsol relaxation of the crystal, with a search for lower electronic states, in our DFT code (3 atoms): 10 s on 32 vCPUs (AMD EPYC).", "PBEsol phonons and their Hall coefficient, in our DFT code (3 atoms): 374 s on 32 vCPUs (Intel Xeon).", "RPBE relaxation of the crystal, with a search for lower electronic states, in our DFT code (3 atoms): 11 s on 32 vCPUs (AMD EPYC).", "RPBE phonons and their Hall coefficient, in our DFT code (3 atoms): 649 s on 32 vCPUs (Intel Xeon)."]}